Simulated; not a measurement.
{"formula": "Ca2Mg2As2O", "space_group": "I4/mmm", "property": "effective masses", "method": {"name": "r²SCAN without spin–orbit coupling or phonons, as the bare bands' conductivity masses, averaged over each edge's carriers at 300 K", "program": "The DFT code and BoltzTraP2 26.3.1", "known_error": "In our tests against HSE06 with spin–orbit coupling, r²SCAN's mean masses were 8% off for the electrons of 12 semiconductors and 13% off for the holes of nine, which were mostly too light."}, "notes": ["A carrier's mass is the harmonic mean over directions.", "The distance to the next band is the least at one k-point, among the states within 0.1 eV of the edge.", "Coordinates of k are in the reciprocal axes of the conventional cell.", "The remaining notes are on the crystal's structure and ground state.", "The gap in r²SCAN is typically 20 to 30% too narrow, by our tests."], "values": {"electron_mass_mₑ": 0.25, "electron_masses_by_direction_mₑ": {"in the ab plane": 0.18, "along c": 1.6}, "electron_density_of_states_mass_mₑ": 0.35, "effective_density_of_conduction_states_at_300_K_per_cm3": 5.3e+18, "conduction_bottom_at": "zone-boundary point k = (0, 0, 1)", "distance_to_the_next_conduction_band_eV": 0.89, "hole_mass_mₑ": 0.57, "hole_masses_by_direction_mₑ": {"in the ab plane": 0.4, "along c": 4.7}, "hole_density_of_states_mass_mₑ": 1.7, "effective_density_of_valence_states_at_300_K_per_cm3": 5.4e+19, "valence_top_at": "Γ", "distance_to_the_next_valence_band_eV": 0.0}, "structure": {"cell": {"a": 4.208, "c": 14.993}, "sites": [["Ca", "4e", 0, 0, 0.1655], ["Mg", "4c", 0, 0.5, 0], ["As", "4e", 0, 0, 0.3698], ["O", "2a", 0, 0, 0]], "relaxed_in": "r²SCAN", "starting_structure": "a calculated one, made by putting other elements into a structure from the Materials Project or the Crystallography Open Database and relaxing it with the learned potential PET-OMat"}, "ground_state": {"method": "r²SCAN", "program": "dft", "energy_above_hull_meV_per_atom": 12, "magnetic_order": "none"}, "notes_on_the_results": {"notes": ["Two bands meet at the valence top."]}, "run_times": {"this_property": ["r²SCAN single point with band energies, 7 runs (7 atoms, 64 k-points): from 5 s (bands at 1 k-point) to 22 s (bands at 320 k-points) on 4 vCPUs, summing to 1.7 min.", "BoltzTraP2, band interpolation and Boltzmann transport (7 atoms, 6 bands, 678 irreducible k-points): 21 s on 4 vCPUs (Intel Xeon).", "Together these used 8.1 vCPU-minutes."]}}